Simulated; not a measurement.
{"formula": "Cs5Am2S4AtCl8", "space_group": "Immm", "property": "orbital make-up of the electronic states", "method": {"name": "r²SCAN+rVV10, with Löwdin's projections of the states", "program": "our DFT code", "known_error": "In our tests on 61 crystals, our DFT code and VASP agreed within 0.05 eV on a centre and 1 point on a share nine times in ten, but another choice of orbitals often changes a share by 10 to 60% of itself, and typically moves a centre by 0.1 eV, or by 0.3 for an early metal's d and 0.7 for a metal's p."}, "notes": ["Our DFT code projects the states on free atoms' orbitals, made orthogonal by Löwdin's method, and our own script averages over energy, so counts and shares are approximate.", "A shell's centre is the mean energy of the middle 80% of its filled states, over all its element's atoms, and its marks are the means around their 10% and 90% points. Its count includes its share of the bonds, so a formally empty shell has one too.", "In reality the 5f states of Am are much changed by spin–orbit coupling and by correlation, which are left out, so their figures are only a rough guide.", "The shares of the highest filled and the lowest empty state are means over any states that are degenerate with them. Those within 0.3 eV can differ, since a flatter band nearby can outweigh that state.", "The rest of the states lies in shells that aren't named, such as most elements' outer s, or in no orbital, as between the atoms. Most metals' empty p shells aren't projected on, so their neighbours' counts and shares take in part of that weight.", "The empty d shell of Cs isn't projected on, so the other atoms' shares take in part of that weight.", "The d shell of Am is wide enough to take in part of the neighbours' states, so its weight in the filled states can be too high.", "These states are calculated without spin–orbit coupling, which would split At 6p and Cs 5p, and could mix or swap the make-up of the band edges.", "The remaining notes are on the crystal's structure and ground state.", "Nearly all the compounds of Am and At from which the hull is built are copies of like elements' compounds, so a missing competing phase is likelier than usual.", "Spin–orbit coupling, left out unless a result names it, is strong in At. In our r²SCAN tests it raised four astatides' formation energies by 0.2 eV per At atom, lowered KAtF₄'s by as much, and narrowed the astatides' gaps by up to 0.9 eV.", "A partly filled 5f shell has several states in r²SCAN, and a calculation can end in one that is up to 0.1 eV per atom above the lowest, with another gap and another ranking of the magnetic orders. In our tests against measurement, r²SCAN bound trivalent americium too weakly, by about 0.8 eV for each Am atom, and tetravalent by 0.4. So it can make americium divalent where it really isn't.", "The ground state's moments on americium are the spins alone, without the orbital moments that spin–orbit coupling brings. In trivalent americium, the usual kind, the orbital moment cancels the spin, so americium may really have no moment.", "r²SCAN puts the filled 5f levels of americium too high and the empty ones too low, so the real gap may be much wider than r²SCAN's, as it was by 1.5 to 2 eV in our tests of three dioxides.", "The ground state's band edges weren't searched for again with spin–orbit coupling, so its gap with that may be too wide. The ground state's two gaps alone don't show whether spin–orbit coupling has inverted the bands.", "With spin–orbit coupling a gap in r²SCAN+rVV10 is usually too narrow, unless the bands are inverted, so it needn't be nearer the real one than the gap without.", "r²SCAN+rVV10 can choose the wrong magnetic order, or give one to a crystal that really has none."], "values": {"filled_shells": {"Cs 5p": {"electrons_per_atom": 6.0, "centre_eV": -7.01, "lower_mark_eV": -7.1, "upper_mark_eV": -6.8}, "Am 6d": {"electrons_per_atom": 2.0, "centre_eV": null, "lower_mark_eV": null, "upper_mark_eV": -1.7}, "Am 5f": {"electrons_per_atom": 6.3, "centre_eV": -0.77, "lower_mark_eV": -2.1, "upper_mark_eV": -0.1}, "S 3p": {"electrons_per_atom": 4.2, "centre_eV": -2.9, "lower_mark_eV": null, "upper_mark_eV": -0.4}, "At 6p": {"electrons_per_atom": 5.7, "centre_eV": -0.38, "lower_mark_eV": -0.7, "upper_mark_eV": -0.2}, "Cl 3p": {"electrons_per_atom": 5.5, "centre_eV": -2.11, "lower_mark_eV": -2.9, "upper_mark_eV": -1.3}}, "shares_within_0.3_eV_of_the_valence_band_top_percent": {"Am 5f": 48, "At 6p": 20, "S 3p": 19, "Cl 3p": 9, "Am 6d": 1, "the rest": 2}, "shares_within_0.3_eV_of_the_conduction_band_bottom_percent": {"Am 5f": 53, "S 3p": 27, "Cl 3p": 14, "Am 6d": 4, "the rest": 2}, "shares_of_the_highest_filled_state_percent": {"Am 5f": 70, "Cl 3p": 14, "S 3p": 8, "At 6p": 6, "the rest": 1}, "shares_of_the_lowest_empty_state_percent": {"Am 5f": 46, "S 3p": 36, "Cl 3p": 10, "Am 6d": 6, "the rest": 2}}, "structure": {"cell": {"a": 7.423, "b": 10.5, "c": 17.418}, "sites": [["Cs", "2a", 0, 0, 0], ["Cs", "8l", 0, 0.2622, 0.331], ["Am", "4j", 0.5, 0, 0.3866], ["S", "8n", 0.2483, 0.4044, 0], ["At", "2b", 0, 0.5, 0.5], ["Cl", "8l", 0, 0.2435, 0.133], ["Cl", "8m", 0.2509, 0, 0.2749]], "relaxed_in": "r²SCAN+rVV10", "starting_structure": "a guess, made by putting other elements into another crystal's structure, with its cell estimated from like compounds, by learned potentials and a fit to DFT's volumes"}, "ground_state": {"method": "r²SCAN+rVV10", "program": "our DFT code", "energy_above_hull_meV_per_atom": 38, "magnetic_order": "antiferromagnetic"}, "notes_on_the_results": {"notes": ["Part of Am 6d lies far down, among the s bands, which pull its lower mark down to −14.6 eV, and can pull its centre too, which comes out at −5.50 eV, so neither is given as a value.", "Part of S 3p lies far down, among the s bands, which pull its lower mark down to −5.6 eV, so that isn't given as a value.", "Energies are from the valence-band top, and states are counted down to −12 eV, or −17 for Cs 5p, Am 6d, S 3p, At 6p and Cl 3p. A shell may have gaps between its marks, so its centre is a mean and needn't be a level. Weight in a distant band can pull a mark far out, and the centre too.", "The highest energy at which Cs 5p holds most of the states is −6.86 eV, and the next band begins 2.25 eV above that."]}, "run_times": {"this_property": ["Our DFT code, r²SCAN+rVV10 single point with density of states (40 atoms, 3×3×3 k-mesh, 180-point k-mesh for the density of states, spin-polarised): 6.8 min on 16 vCPUs (Intel Xeon)."]}}